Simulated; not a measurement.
{"case": "As in place of Si at the interface of TiSi(001) on Si(111)", "method": "The results below are calculated by density functional theory, and not measured. Each follows the name of its functional. The learned potential PET-MAD relaxed 236 starting structures. From its lowest and displacements of the best, r²SCAN in our DFT code (PAW, 500 eV, Gaussian smearing of 0.1 eV) relaxed 15 to 0.02 eV/Å on a shifted 3×3 k-mesh, and gave the listed sites' values on 6×6. The slab has a dipole correction. Its two ends are held, at the distance that PET-MAD's relaxation or else the clean cell gave, unless r²SCAN's stress across it was over 0.3 GPa and so reset that. HSE06, also in our DFT code, ran on the whole cell at r²SCAN's structures. Its value is its difference from r²SCAN on 4×4, added to r²SCAN's. Taking that on 3×3 instead moves the energies and shifts that are given by up to 0.01 eV. For 3 of HSE06's sites our DFT code warned that a state with a gap or unpaired electrons might lie lower, which wasn't pursued. Band edges are the bulk crystal's in the same functional, placed in the cell by the potential at its atoms. For the lower density, only each region's lowest site, and any undistorted rival of a distorted one, were relaxed again by r²SCAN in a wider cell, with spin where they had it and values on 3×3. The meshes leave a change of under about 0.03 eV between the densities unresolved. A site has spin only where a moment is given. Nothing has spin–orbit coupling.", "check_against_measurements": "This method failed its check against measurements: r²SCAN missed 14 segregation and partition energies at silicides and germanides by 0.46 eV (root mean square), against 0.28 eV for guessing zero, though nearly all of those rest on one study each and about half weren't at equilibrium. Its shifts at the lowest site missed 22 measured changes in the effective barrier, mostly at unknown densities of dopant, by 0.26 eV, against 0.29 eV for guessing no change, and had the right sign for only 11 of the 15 that were 0.1 eV or more. No measurement tested the segregation energy from the semiconductor's interior, which site is lowest, the barriers themselves, or any value in HSE06 or at the lower density.", "numerical_checks": "In 24 cases at contacts, r²SCAN single points in VASP came within 0.08 eV of our DFT code's for one segregation energy each and any shift, and a finer k-mesh moved those by up to 0.04 eV. A longer search found no lower site for that energy but for a form of Se in Si that only a dense sheet can take. A slab thinner by a fifth moved four dopants' energies at one contact by up to 0.07 eV from the semiconductor's interior and 0.13 eV from the metal's.", "limits": "This is one ordered interface at 0 K, with one dopant atom in each cell. It has no steps, dislocations, vacancies, clusters or second phases, which can dominate a real sample, and nothing tests whether so much of the dopant would dissolve.", "interface": "Calculated figures here are r²SCAN's, unless another method is named. TiSi (FeB type, space group Pnma, with a = 6.51, b = 3.63 and c = 4.99 Å before straining) is laid with its (001) face on Si(111), and its [0 1 0] direction along the semiconductor's [1 0 −1]. The semiconductor has r²SCAN's own lattice, and the contact is strained to fit it, by +6.0% along that direction and +2.5% across it. That leaves it under a mean tension of 7.7 GPa, which a relaxed film lacks. That stress lowers a dopant's energy inside the contact by about 0.24 eV for each 5 Å³ that it adds, and does the opposite for one that shrinks the crystal. This orientation was picked because it fits a small cell, and needn't be the one in which a real film grows. The Si ends in a plane of 4 Si. The next plane has 2 Ti and 2 Si, and the one over it 2 Ti and 2 Si. The bonds from the semiconductor to the contact, up to 1.2 times the sum of the covalent radii, are 10 Si–Ti of 2.65 to 2.97 Å and 2 Si–Si of 2.34 Å. The slab has 29 Å of the semiconductor under 16 Å of the contact. The contact's far face is held on the strained crystal's sites, and is bare. Hydrogen closes every bond of the semiconductor's far face. The learned potential PET-MAD searched over where each crystal ends and how the two lie, with single atoms of Ti and Si added or removed, and r²SCAN relaxed 4 of its lowest structures. The lowest of those was taken. Short anneals with that potential then found no lower arrangement of the same atoms. The search may have missed a lower structure, and kept only abrupt ones, so any mixing or further reaction of the two crystals is left out. The structure wasn't compared with a measured one.", "definitions": "The segregation energy is that of the cell with As on the lowest site found at the interface, less that with it on the lowest found in one side's interior, both in place of Si. It is negative where the dopant prefers the interface, which reaches from about 4.4 Å under the boundary to 3.8 Å over it. The boundary is the height at which Si, below, meets TiSi. The energies in sites count from that lowest site at the interface. Every cell is neutral and has one dopant, so in an interior too the dopants form a sheet. Its carriers can pass to the other side, 1 to 2 nm away, so that reference isn't a bulk crystal's at a set Fermi level. The shift is the doped cell's barrier for electrons less the clean cell's, from the electrostatic potential at the deep atoms of each side, so that it includes any band bending in the first 1 to 2 nm. The barrier for holes changes by as much the other way. A barrier lies between the Fermi level and a band edge of bulk Si, and is negative where the Fermi level is in that band. As was also tried in place of Ti or as an interstitial, with DFT only where the potential put that near the lowest. Sites that replace different atoms are compared at the chemical potentials that the crystals Si and TiSi set.", "warnings": ["In r²SCAN the fit leaves TiSi under a mean tension of 7.7 GPa, which can move a misfitting dopant's energy there by tenths of an eV from a relaxed film's.", "Some of these results are doubtful; see the notes after them."], "dopant_density_in_1e14_per_cm2": 1.95, "segregation_energy_eV": {"from the interior of Si": {"r2SCAN": -1.1, "HSE06": -1.08}, "from the interior of TiSi": {"r2SCAN": -0.71, "HSE06": -0.63}}, "electron_barrier_shift_eV": {"r2SCAN": -0.1, "HSE06": -0.12}, "lowest_site_at_the_interface": {"relaxed_in": "r2SCAN", "place": "the first atomic layer of TiSi", "sort": "in place of Si", "height_over_the_boundary_A": 1.1, "neighbours": "1 Si at 2.40 Å and 5 Ti at 2.51 to 2.69 Å", "replaces_atom": 90}, "partition_energy_eV": {"inside TiSi less inside Si": {"r2SCAN": -0.39, "HSE06": -0.44}}, "barriers_eV": {"r2SCAN": {"clean": {"for electrons": 0.24, "for holes": 0.53}, "doped": {"for electrons": 0.14, "for holes": 0.63}}, "HSE06": {"clean": {"for electrons": 0.35, "for holes": 0.8}, "doped": {"for electrons": 0.23, "for holes": 0.92}}}, "at_a_lower_density_in_r2SCAN": {"dopant_density_in_1e14_per_cm2": 0.49, "segregation_energy_eV": {"from the interior of Si": -1.11, "from the interior of TiSi": -0.69}, "electron_barrier_shift_eV": -0.03, "neighbours_at_the_interface": "1 Si at 2.40 Å and 5 Ti at 2.52 to 2.69 Å"}, "sites": [{"relaxed_in": "r2SCAN", "place": "the interior of Si", "sort": "in place of Si", "height_over_the_boundary_A": -14.4, "neighbours": "4 Si at 2.43 to 2.44 Å", "replaces_atom": 36, "counts_as_the_interface": false, "energy_eV": {"r2SCAN": 1.1, "HSE06": 1.08}, "raises_the_upper_ends_levels_against_the_lowers_by_eV": {"r2SCAN": 0.32}}, {"relaxed_in": "r2SCAN", "place": "the sixth atomic layer of Si", "sort": "in place of Si", "height_over_the_boundary_A": -8.1, "neighbours": "4 Si at 2.42 to 2.45 Å", "replaces_atom": 40, "counts_as_the_interface": false, "energy_eV": {"r2SCAN": 1.06}, "raises_the_upper_ends_levels_against_the_lowers_by_eV": {"r2SCAN": 0.26}}, {"relaxed_in": "r2SCAN", "place": "the third atomic layer of Si", "sort": "in place of Si", "height_over_the_boundary_A": -4.1, "neighbours": "4 Si at 2.42 to 2.46 Å", "replaces_atom": 74, "counts_as_the_interface": true, "energy_eV": {"r2SCAN": 0.87, "HSE06": 0.82}, "electron_barrier_shift_eV": {"r2SCAN": -0.25, "HSE06": -0.34}}, {"relaxed_in": "r2SCAN", "place": "the second atomic layer of Si", "sort": "in place of Si", "height_over_the_boundary_A": -1.8, "neighbours": "4 Si at 2.39 to 2.48 Å", "replaces_atom": 75, "counts_as_the_interface": true, "energy_eV": {"r2SCAN": 0.67}, "electron_barrier_shift_eV": {"r2SCAN": -0.24}}, {"relaxed_in": "r2SCAN", "place": "the first atomic layer of Si", "sort": "in place of Si", "height_over_the_boundary_A": -0.8, "neighbours": "3 Si at 2.43 to 2.48 Å and 2 Ti at 2.78 to 3.06 Å", "replaces_atom": 76, "counts_as_the_interface": true, "energy_eV": {"r2SCAN": 0.49}, "electron_barrier_shift_eV": {"r2SCAN": -0.22}}, {"relaxed_in": "r2SCAN", "place": "the first atomic layer of TiSi", "sort": "in place of Si", "height_over_the_boundary_A": 1.1, "neighbours": "1 Si at 2.40 Å and 5 Ti at 2.51 to 2.69 Å", "replaces_atom": 90, "counts_as_the_interface": true, "energy_eV": {"r2SCAN": 0.0, "HSE06": 0.0}, "electron_barrier_shift_eV": {"r2SCAN": -0.1, "HSE06": -0.12}}, {"relaxed_in": "r2SCAN", "place": "the second atomic layer of TiSi", "sort": "in place of Si", "height_over_the_boundary_A": 1.8, "neighbours": "2 Si at 2.56 to 2.59 Å and 6 Ti at 2.64 to 2.76 Å", "replaces_atom": 91, "counts_as_the_interface": true, "energy_eV": {"r2SCAN": 0.6}, "electron_barrier_shift_eV": {"r2SCAN": -0.05}}, {"relaxed_in": "r2SCAN", "place": "the interior of TiSi", "sort": "in place of Si", "height_over_the_boundary_A": 9.2, "neighbours": "7 Ti at 2.56 to 2.78 Å and 2 Si at 2.57 to 2.60 Å", "replaces_atom": 110, "counts_as_the_interface": false, "energy_eV": {"r2SCAN": 0.71, "HSE06": 0.63}}], "change_in_an_electrons_potential_energy": {"about": "In r²SCAN, with the dopant on that lowest site: the median over the other atoms in slices of 4 Å, against the deep atoms of Si.", "height_over_the_boundary_A": [-30, -27, -22, -18, -14, -10, -5, -1, 2, 6, 10, 14, 17], "eV": [0.0, 0.0, 0.0, 0.0, 0.0, 0.0, 0.0, 0.01, 0.07, 0.08, 0.09, 0.1, 0.1]}, "structures": {"about": "Cartesian positions in Å, both relaxed in r²SCAN. The doped one has the lowest site at the interface, and began from PET-MAD's relaxed structure. Atoms count from 1.", "cell": [[7.6993, 0.0, 0.0], [-3.8496, 6.6678, 0.0], [0.0, 0.0, 61.125]], "boundary_z": 38.04, "held_atoms": [1, 2, 8, 9, 15, 16, 22, 23, 29, 30, 31, 32, 119, 120, 121, 122, 137, 138, 139, 140], "clean": ["Si -1.911 3.332 7.995", "Si 0.014 4.444 8.755", "Si 0.013 4.444 11.110", "Si 1.937 5.555 11.896", "Si 1.936 5.555 14.253", "Si -3.839 6.666 15.039", "Si -3.840 6.666 17.397", "Si -3.835 6.666 7.995", "Si 1.939 1.110 8.755", "Si 1.938 1.110 11.110", "Si 3.862 2.221 11.897", "Si 3.861 2.221 14.253", "Si -1.914 3.333 15.040", "Si -1.915 3.333 17.397", "Si 1.939 3.333 7.995", "Si 3.864 4.444 8.755", "Si 3.862 4.443 11.110", "Si -1.913 5.555 11.896", "Si -1.914 5.555 14.253", "Si 0.011 6.666 15.040", "Si 0.010 6.666 17.397", "Si 0.014 6.666 7.995", "Si 5.788 1.110 8.754", "Si 5.787 1.110 11.109", "Si 0.012 2.221 11.896", "Si 0.011 2.221 14.253", "Si 1.935 3.333 15.039", "Si 1.934 3.333 17.397", "H -1.911 3.333 6.500", "H -3.835 6.666 6.500", "H 1.939 3.333 6.500", "H 0.014 6.666 6.500", "Si 1.934 1.110 18.183", "Si 1.933 1.110 20.540", "Si 3.857 2.221 21.327", "Si 3.856 2.220 23.685", "Si -1.919 3.334 24.468", "Si -1.919 3.334 26.824", "Si 0.005 4.440 27.617", "Si 0.004 4.436 29.976", "Si 1.928 5.563 30.738", "Si 0.009 4.444 18.184", "Si 0.008 4.444 20.542", "Si 1.932 5.556 21.327", "Si 1.931 5.556 23.684", "Si -3.844 6.666 24.474", "Si -3.844 6.665 26.832", "Si 1.929 1.114 27.612", "Si 1.929 1.118 29.968", "Si 3.854 2.213 30.777", "Si 5.783 1.110 18.183", "Si 5.782 1.110 20.540", "Si 0.007 2.221 21.327", "Si 0.006 2.220 23.685", "Si 1.931 3.334 24.468", "Si 1.930 3.334 26.824", "Si 3.854 4.440 27.617", "Si 3.854 4.436 29.976", "Si -1.921 5.563 30.738", "Si 3.859 4.444 18.184", "Si 3.858 4.444 20.541", "Si -1.917 5.556 21.327", "Si -1.918 5.556 23.684", "Si 0.006 6.666 24.474", "Si 0.005 6.665 26.832", "Si 5.779 1.114 27.612", "Si 5.779 1.118 29.968", "Si 0.004 2.213 30.777", "Si 1.928 5.552 33.089", "Si 3.853 6.650 33.889", "Si 3.854 6.508 36.248", "Si 1.929 1.112 36.905", "Si 3.853 2.230 33.144", "Si -1.921 3.356 33.908", "Si -1.919 3.413 36.254", "Si 0.005 4.318 37.330", "Si -1.921 5.552 33.089", "Si 0.003 6.650 33.889", "Si 0.005 6.508 36.248", "Si 5.778 1.112 36.905", "Si 0.004 2.230 33.144", "Si 1.928 3.356 33.908", "Si 1.931 3.412 36.254", "Si 3.854 4.318 37.329", "Ti 3.850 0.191 38.874", "Ti 1.938 0.978 41.368", "Ti 1.942 4.368 42.406", "Ti 3.853 3.527 39.925", "Si 0.012 5.848 41.343", "Si 1.928 2.022 39.066", "Si 1.931 5.351 39.881", "Si 3.861 2.545 42.335", "Ti 3.857 0.167 43.737", "Si 1.935 2.013 43.801", "Ti 0.000 0.191 38.874", "Ti 5.788 0.978 41.368", "Ti -1.908 4.368 42.406", "Ti 0.004 3.527 39.925", "Si 3.862 5.848 41.343", "Si 5.778 2.022 39.066", "Si -1.918 5.351 39.881", "Si 0.011 2.545 42.335", "Ti 0.007 0.167 43.737", "Si 5.784 2.013 43.801", "Ti 1.942 1.039 46.177", "Ti 1.941 4.378 47.307", "Ti 3.857 3.505 44.856", "Si 0.013 5.871 46.235", "Si 1.935 5.334 44.803", "Si 3.862 2.540 47.241", "Ti 3.855 0.166 48.613", "Ti 1.939 1.039 51.080", "Ti 1.932 4.351 52.161", "Ti 3.854 3.508 49.744", "Si 0.008 5.880 51.119", "Si 1.933 2.002 48.684", "Si 1.932 5.345 49.681", "Si 3.856 2.541 52.131", "Ti 3.848 0.161 53.492", "Ti 3.848 3.495 54.625", "Si 1.923 2.001 53.554", "Si 1.923 5.335 54.562", "Ti 5.791 1.040 46.176", "Ti -1.909 4.378 47.307", "Ti 0.008 3.505 44.856", "Si 3.863 5.871 46.235", "Si -1.915 5.334 44.803", "Si 0.012 2.540 47.241", "Ti 0.005 0.166 48.613", "Ti 5.789 1.039 51.080", "Ti -1.917 4.351 52.161", "Ti 0.005 3.508 49.744", "Si 3.858 5.880 51.119", "Si 5.782 2.002 48.684", "Si -1.917 5.345 49.681", "Si 0.007 2.541 52.131", "Ti -0.002 0.161 53.492", "Ti -0.002 3.495 54.625", "Si 5.773 2.001 53.554", "Si -1.926 5.335 54.562"], "doped": ["Si -1.911 3.332 7.981", "Si 0.014 4.444 8.740", "Si 0.013 4.446 11.095", "Si 1.937 5.558 11.882", "Si 1.936 5.560 14.238", "Si -3.839 6.672 15.024", "Si -3.840 6.674 17.382", "Si -3.835 6.666 7.981", "Si 1.939 1.110 8.741", "Si 1.938 1.112 11.095", "Si 3.862 2.224 11.882", "Si 3.861 2.226 14.239", "Si -1.914 3.338 15.024", "Si -1.915 3.341 17.382", "Si 1.939 3.333 7.981", "Si 3.864 4.444 8.741", "Si 3.863 4.446 11.096", "Si -1.912 5.558 11.882", "Si -1.913 5.560 14.238", "Si 0.011 6.672 15.024", "Si 0.010 6.674 17.382", "Si 0.014 6.666 7.981", "Si 5.788 1.110 8.740", "Si 5.787 1.112 11.095", "Si 0.012 2.224 11.882", "Si 0.011 2.226 14.238", "Si 1.936 3.338 15.024", "Si 1.935 3.341 17.382", "H -1.911 3.333 6.486", "H -3.835 6.666 6.486", "H 1.939 3.333 6.486", "H 0.014 6.666 6.486", "Si 1.934 1.119 18.167", "Si 1.933 1.121 20.524", "Si 3.857 2.232 21.312", "Si 3.857 2.234 23.670", "Si -1.918 3.348 24.452", "Si -1.919 3.351 26.809", "Si 0.006 4.458 27.601", "Si 0.005 4.456 29.960", "Si 1.929 5.584 30.723", "Si 0.009 4.452 18.168", "Si 0.008 4.455 20.525", "Si 1.933 5.567 21.311", "Si 1.932 5.570 23.668", "Si -3.843 6.680 24.456", "Si -3.844 6.682 26.815", "Si 1.930 1.130 27.595", "Si 1.929 1.136 29.950", "Si 3.853 2.233 30.757", "Si 5.784 1.118 18.167", "Si 5.783 1.121 20.525", "Si 0.008 2.232 21.311", "Si 0.007 2.234 23.669", "Si 1.931 3.348 24.452", "Si 1.930 3.350 26.808", "Si 3.855 4.458 27.600", "Si 3.854 4.456 29.959", "Si -1.921 5.582 30.724", "Si 3.859 4.452 18.168", "Si 3.858 4.454 20.525", "Si -1.917 5.567 21.310", "Si -1.918 5.570 23.668", "Si 0.007 6.680 24.457", "Si 0.006 6.682 26.815", "Si 5.780 1.131 27.595", "Si 5.779 1.137 29.950", "Si 0.004 2.233 30.758", "Si 1.927 5.581 33.075", "Si 3.853 6.677 33.877", "Si 3.849 6.529 36.236", "Si 1.929 1.131 36.857", "Si 3.852 2.254 33.122", "Si -1.923 3.375 33.890", "Si -1.922 3.419 36.235", "Si -0.007 4.341 37.300", "Si -1.923 5.575 33.076", "Si -0.001 6.677 33.875", "Si 0.011 6.527 36.235", "Si 5.777 1.123 36.910", "Si 0.003 2.253 33.124", "Si 1.927 3.382 33.884", "Si 1.929 3.437 36.225", "Si 3.862 4.343 37.301", "Ti 3.856 0.160 38.877", "Ti 1.941 0.954 41.379", "Ti 1.939 4.373 42.413", "Ti 3.848 3.541 39.909", "Si 0.006 5.844 41.349", "As 1.923 2.007 39.096", "Si 1.926 5.364 39.914", "Si 3.858 2.541 42.331", "Ti 3.853 0.163 43.739", "Si 1.930 2.006 43.803", "Ti -0.018 0.161 38.877", "Ti 5.788 0.969 41.367", "Ti -1.910 4.366 42.412", "Ti -0.001 3.542 39.910", "Si 3.866 5.845 41.349", "Si 5.775 2.018 39.076", "Si -1.925 5.331 39.885", "Si 0.010 2.540 42.333", "Ti 0.002 0.164 43.739", "Si 5.780 2.010 43.800", "Ti 1.938 1.039 46.178", "Ti 1.937 4.375 47.309", "Ti 3.850 3.500 44.854", "Si 0.009 5.866 46.238", "Si 1.930 5.333 44.806", "Si 3.858 2.537 47.242", "Ti 3.851 0.164 48.614", "Ti 1.937 1.038 51.081", "Ti 1.931 4.350 52.162", "Ti 3.851 3.506 49.745", "Si 0.006 5.878 51.120", "Si 1.929 2.000 48.684", "Si 1.930 5.344 49.681", "Si 3.855 2.540 52.132", "Ti 3.848 0.161 53.492", "Ti 3.848 3.495 54.625", "Si 1.923 2.001 53.555", "Si 1.923 5.335 54.562", "Ti 5.788 1.039 46.176", "Ti -1.913 4.375 47.309", "Ti 0.003 3.499 44.855", "Si 3.859 5.867 46.239", "Si -1.920 5.331 44.805", "Si 0.009 2.537 47.242", "Ti 0.002 0.164 48.615", "Ti 5.787 1.038 51.081", "Ti -1.919 4.349 52.162", "Ti 0.002 3.506 49.745", "Si 3.856 5.878 51.120", "Si 5.779 2.000 48.684", "Si -1.920 5.344 49.681", "Si 0.006 2.540 52.132", "Ti -0.002 0.161 53.492", "Ti -0.002 3.495 54.625", "Si 5.773 2.001 53.555", "Si -1.926 5.335 54.562"]}, "notes_on_the_results": {"warnings": ["On some of the other sites r²SCAN's Fermi level reaches a band edge, which limits their shifts."]}, "run_times": ["r²SCAN relaxation in our DFT code, 16 runs (140 atoms): 146 to 300 s each on 16 vCPUs (AMD EPYC).", "search of the dopant's sites with the learned potential PET-MAD (140 atoms): 424 s on 16 vCPUs (AMD EPYC).", "r²SCAN single point in our DFT code, 22 runs (140 atoms): 71 to 696 s each on 16 vCPUs (AMD EPYC).", "HSE06 single point in our DFT code, 10 runs (140 atoms): 194 to 435 s each on 32 vCPUs (AMD EPYC).", "r²SCAN relaxation in our DFT code, 4 runs (560 atoms): 638 to 1,320 s each on 60 vCPUs (AMD EPYC, Intel Xeon).", "r²SCAN single point in our DFT code, 4 runs (560 atoms): 340 to 1,465 s each on 60 vCPUs (AMD EPYC).", "r²SCAN band edges of a bulk crystal in our DFT code, 2 runs (2 atoms): 5 s each on 16 vCPUs (AMD EPYC).", "HSE06 band edges of a bulk crystal in our DFT code (2 atoms): 7 s on 16 vCPUs (AMD EPYC)."]}